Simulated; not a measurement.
{"formula": "CeTh3S8", "space_group": "I4/mmm", "property": "effective masses", "method": {"name": "r²SCAN without spin–orbit coupling or phonons, as the bare bands' conductivity masses, averaged over each edge's carriers at 300 K", "program": "The DFT code and BoltzTraP2 26.3.1"}, "notes": ["A carrier's mass is the harmonic mean over directions.", "The distance to the next band is the least at one k-point, among the states within 0.1 eV of the edge.", "Values are capped at 50 mₑ. A heavier mass is only rough, and the interpolation's noise can make it far too light.", "In reality an actinide's 5f bands are much changed by spin–orbit coupling and by correlation, which are left out, so the figures for any edge that is made of them are only a rough guide.", "Coordinates of k are in the reciprocal axes of the conventional cell.", "The remaining notes are on the crystal's structure and ground state.", "r²SCAN leaves the 4f electron of trivalent Ce at the Fermi level, which can make an insulator a metal. A partly filled 4f shell has several states in r²SCAN, and a calculation can end in one that is up to 0.1 eV per atom above the lowest."], "caution": "Some of these results are doubtful; see the notes after them.", "structure": {"cell": {"a": 6.653, "c": 13.304}, "sites": [["Ce", "2a", 0, 0, 0], ["Th", "2b", 0, 0, 0.5], ["Th", "4d", 0, 0.5, 0.25], ["S", "16m", 0.2485, 0.2485, 0.1243]], "relaxed_in": "r²SCAN", "starting_structure": "a calculated one from the Alexandria database"}, "values": {"electron_mass_mₑ": 14, "electron_masses_by_direction_mₑ": {"in the ab plane": 10, "along c": "over 50"}, "electron_density_of_states_mass_mₑ": 24, "effective_density_of_conduction_states_at_300_K_per_cm3": 2.9e+21, "conduction_bottom_at": "zone-boundary point k = (0.5, 0, 0.5)", "distance_to_the_next_conduction_band_eV": 0.0, "hole_mass_mₑ": 0.74, "hole_masses_by_direction_mₑ": {"in the ab plane": 0.71, "along c": 0.81}, "hole_density_of_states_mass_mₑ": 3.5, "effective_density_of_valence_states_at_300_K_per_cm3": 1.6e+20, "valence_top_at": "zone-boundary point k = (0.5, 0.5, 0)", "distance_to_the_next_valence_band_eV": 0.03}, "ground_state": {"method": "r²SCAN", "program": "dft", "energy_above_hull_meV_per_atom": 15, "magnetic_order": "none"}, "notes_on_the_results": {"notes": ["The conduction band comes within 0.02 eV of its bottom at a point near k = (0.53, 0, 0) too.", "Electrons, whose edge lies at the zone-boundary point k = (0.5, 0, 0.5): 10.4 mₑ in the ab plane and 62 along c, with a harmonic mean of 14.4. Their band comes within 0.02 eV of that edge at a point near k = (0.53, 0, 0), where the gap counts as direct. Their density-of-states mass, with all bands and valleys, is 23.6 mₑ. At the edge's own wavevector, the next band lies 0.06 eV higher. Among the states within 0.1 eV of the edge, that vertical distance falls to zero.", "The valence band comes within 0.02 eV of its top at a point near k = (0.53, 0, 0) too.", "HSE06 puts the conduction bottom at zone-boundary point k = (0.5, 0.5, 0.5), so the electrons' masses may differ from these.", "HSE06 puts the valence top near k = (0.57, 0, 0), so the holes' masses may differ from these.", "The conduction band may be cerium's 4f, which r²SCAN misplaces.", "The remaining notes are on the crystal's structure and ground state.", "At its size, the gap in r²SCAN is typically 20 to 40% too narrow, by our tests, and can be under half the real one.", "Its Ce comes out tetravalent, with no moment, which is doubtful in a compound without N, O, F or Cl: in our tests Ce was trivalent in all 30 such compounds that had a gap and a measured structure, though most of their formulas ask for that. So the real crystal, if it exists, may have moments on Ce, and then a narrower gap or none, whatever the method's usual error."], "on_the_method": {"known_error": "We have no test on bands as narrow as its electrons', whose masses depend strongly on the functional, and whose real carriers often hop as small polarons."}}, "run_times": {"this_property": ["r²SCAN single point with band energies (12 atoms, 32 k-points, bands at 27 k-points): 17 s on 4 vCPUs (Intel Xeon).", "r²SCAN single point with band energies, 5 runs (12 atoms, 32 k-points): from 14 s (bands at 158 k-points) to 30 s (bands at 320 k-points) on 16 vCPUs, summing to 1.7 min.", "BoltzTraP2, band interpolation and Boltzmann transport (12 atoms, 13 bands, 661 irreducible k-points): 18 s on 4 vCPUs (Intel Xeon).", "Together these used 30 vCPU-minutes."]}}